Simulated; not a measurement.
{"material": "amorphous Ta₀.₉Sn₀.₁O₂.₄₅ on 4H-SiC", "family": "amorphous insulators on GaN and silicon carbide", "design": {"channel": "4H-SiC", "host": "Ta", "guest": "Sn", "share": 0.1, "nitrogen": 0}, "what": "one cell of amorphous Ta₀.₉Sn₀.₁O₂.₄₅", "formula": "Sn3Ta26O71", "method": "Quenched from the melt with the learned potential PET-MAD, which also gave the vibrations, and relaxed with its cell in r²SCAN (our DFT code). The gap with vibrations is from one snapshot, so its difference from the gap at rest is noisy. A gap is at Γ. It passes over one filled level for every 20 anions, and up to as many empty ones that are spread over fewer than ten atoms. The optical permittivity is from r²SCAN in VASP.", "check_against_measurements": {"summary": "Barriers for holes were compared with 18 photoemission values from three groups, mostly of simple oxides on GaN. A change of insulator within one group's values was 0.63 eV off, against 1.03 eV for predicting no change, but among the metal oxides alone it was hardly better than predicting no change. Barriers for electrons failed the same check (1.6 eV off, no better than no change), and oxynitrides, the interface's own dipole and the other properties are unchecked.", "properties": {"barrier for holes": {"bar": "missed, with an error in a change of 0.63 eV, where 0.5 was allowed and predicting no change gives 1.03", "least_change_taken_as_resolved": "0.65 eV"}}, "failed": {"barrier for electrons": "an error in a change of 1.63 eV, against a bar of 0.50 and 1.60 for predicting no change"}}, "known_limit": "Against 12 measured cases on GaN and SiC, ten of this method's conduction edges were within about 0.8 eV, as often high as low. MgO's was about 3 eV too low, and that of an oxide of Al and Ti 1.5 eV too high. So a change in the barrier for electrons between insulators was no better than predicting none.", "caveats": ["By our own rule, a cell is partly crystallised if its cations' strongest Bragg peak is over half a perfect crystal's. Glassy ones have 0.15 to 0.4 of it, and some lie between.", "The hybrid's gaps of these glasses can miss those of real films by about 2 eV either way. Silica's is 9.9 eV against a measured 8.9 (Afanas'ev and Stesmans, 2000), and MgO's barriers on GaN are 2.3 eV for holes and 0.1 for electrons, against a measured 1.2 and 2.8 (Supardan and colleagues, 2019)."], "quench_ps": 13.8, "partly_crystallised": false, "density_g_cm3": 6.902, "optical_permittivity_zz": 4.021, "gap_ev": {"r2scan": 3.527, "hse06": 4.622, "dielectric_dependent_pbe0": 5.369, "dielectric_dependent_pbe0_with_vibrations": 4.757}, "cations": {"Sn": {"anions_around": 5.0, "median_bond_angstrom": 2.002}, "Ta": {"anions_around": 5.731, "median_bond_angstrom": 1.952}}, "largest_force_left_ev_angstrom": 0.04, "structure_from_learned_potential": {"lattice_angstrom": [[11.434, 0.0, 0.0], [0.0, 11.434, 0.0], [0.0, 0.0, 11.434]], "sites_fractional": [["Sn", 0.7626, 0.4123, 0.8617], ["Ta", 0.8536, 0.1791, 0.6593], ["Sn", 0.0155, 0.7674, 0.5064], ["Ta", 0.0745, 0.8144, 0.9283], ["Ta", 0.3731, 0.6635, 0.8483], ["O", 0.9756, 0.0694, 0.7027], ["O", 0.9486, 0.9347, 0.1466], ["Ta", 0.9488, 0.0964, 0.132], ["O", 0.9876, 0.286, 0.6714], ["O", 0.3587, 0.2363, 0.4519], ["O", 0.0215, 0.8085, 0.3389], ["O", 0.1013, 0.1692, 0.1264], ["O", 0.4109, 0.8806, 0.073], ["Ta", 0.5247, 0.2544, 0.367], ["O", 0.9378, 0.6352, 0.5987], ["O", 0.7122, 0.0045, 0.8686], ["O", 0.684, 0.2701, 0.3211], ["O", 0.587, 0.6491, 0.1906], ["O", 0.2665, 0.5555, 0.9141], ["O", 0.0095, 0.7333, 0.0516], ["O", 0.6415, 0.8898, 0.4268], ["O", 0.2447, 0.7747, 0.9337], ["Ta", 0.9327, 0.498, 0.1093], ["O", 0.1455, 0.9586, 0.9846], ["Ta", 0.4818, 0.4646, 0.6018], ["O", 0.8596, 0.8481, 0.5184], ["Ta", 0.7812, 0.8514, 0.8609], ["Ta", 0.9344, 0.7742, 0.2098], ["O", 0.2098, 0.171, 0.7394], ["O", 0.3004, 0.3246, 0.0661], ["O", 0.2317, 0.1159, 0.3239], ["O", 0.7828, 0.5679, 0.0832], ["O", 0.0986, 0.4913, 0.7537], ["O", 0.3269, 0.0745, 0.0782], ["O", 0.8368, 0.449, 0.4208], ["Ta", 0.3943, 0.2077, 0.7687], ["Ta", 0.6154, 0.7533, 0.3255], ["O", 0.3911, 0.0454, 0.8472], ["O", 0.3988, 0.9788, 0.3136], ["O", 0.4408, 0.2013, 0.2313], ["Ta", 0.206, 0.4107, 0.9659], ["O", 0.1799, 0.7023, 0.4744], ["O", 0.7826, 0.7727, 0.2519], ["O", 0.8436, 0.1263, 0.0157], ["O", 0.4273, 0.8386, 0.8493], ["Ta", 0.9593, 0.588, 0.7783], ["Ta", 0.1794, 0.2608, 0.426], ["Ta", 0.672, 0.1526, 0.9496], ["O", 0.7361, 0.8073, 0.7123], ["O", 0.8798, 0.1441, 0.2673], ["Ta", 0.4793, 0.9962, 0.1691], ["O", 0.8966, 0.3683, 0.1975], ["O", 0.59, 0.0907, 0.0753], ["Ta", 0.134, 0.3309, 0.7233], ["O", 0.3382, 0.9081, 0.531], ["O", 0.5365, 0.2049, 0.8588], ["O", 0.8564, 0.6891, 0.855], ["O", 0.397, 0.0877, 0.6367], ["O", 0.3053, 0.3416, 0.8201], ["Ta", 0.3589, 0.0642, 0.4515], ["Ta", 0.6381, 0.6379, 0.0319], ["O", 0.8347, 0.4838, 0.7089], ["O", 0.9187, 0.4785, 0.92], ["O", 0.467, 0.3106, 0.6601], ["O", 0.0985, 0.3112, 0.8941], ["O", 0.3711, 0.5654, 0.5272], ["Ta", 0.261, 0.1998, 0.1745], ["O", 0.2233, 0.3316, 0.2847], ["Ta", 0.3103, 0.9393, 0.9526], ["O", 0.5174, 0.4001, 0.4453], ["O", 0.6466, 0.53, 0.9025], ["O", 0.9631, 0.6056, 0.2271], ["O", 0.0178, 0.2727, 0.4016], ["O", 0.6919, 0.7865, 0.9869], ["O", 0.7663, 0.2491, 0.7801], ["O", 0.2233, 0.9378, 0.7669], ["O", 0.0709, 0.7157, 0.7933], ["O", 0.1876, 0.1037, 0.5241], ["O", 0.7108, 0.3076, 0.9907], ["Ta", 0.1302, 0.0293, 0.6646], ["Ta", 0.8506, 0.2983, 0.3548], ["Sn", 0.7828, 0.553, 0.5452], ["O", 0.4348, 0.549, 0.7464], ["O", 0.632, 0.5155, 0.6215], ["O", 0.5292, 0.1107, 0.444], ["O", 0.0957, 0.4756, 0.0698], ["O", 0.4557, 0.7393, 0.3892], ["O", 0.6939, 0.6626, 0.4424], ["O", 0.819, 0.2359, 0.5124], ["Ta", 0.4052, 0.9219, 0.7006], ["Ta", 0.3356, 0.7239, 0.5062], ["O", 0.9374, 0.9023, 0.8797], ["Ta", 0.7156, 0.9012, 0.5702], ["O", 0.1945, 0.3527, 0.5665], ["O", 0.5522, 0.9024, 0.6447], ["O", 0.4779, 0.6511, 0.9699], ["O", 0.3518, 0.7485, 0.6746], ["O", 0.0892, 0.8958, 0.5848], ["O", 0.5883, 0.8887, 0.2149], ["O", 0.7511, 0.0506, 0.6218]]}, "structure_after_r2scan": {"lattice_angstrom": [[11.3, 0.018, 0.148], [0.018, 11.596, -0.022], [0.148, -0.022, 11.38]], "sites_fractional": [["Sn", 0.7646, 0.4138, 0.8653], ["Ta", 0.8464, 0.1831, 0.6575], ["Sn", 0.0167, 0.7694, 0.5037], ["Ta", 0.0778, 0.8139, 0.9223], ["Ta", 0.376, 0.6649, 0.8484], ["O", 0.9686, 0.0719, 0.6995], ["O", 0.9395, 0.9359, 0.148], ["Ta", 0.9479, 0.0953, 0.1295], ["O", 0.9827, 0.2862, 0.6754], ["O", 0.3557, 0.2295, 0.4551], ["O", 0.0312, 0.8122, 0.335], ["O", 0.1027, 0.1652, 0.1254], ["O", 0.4142, 0.8748, 0.0731], ["Ta", 0.5176, 0.2545, 0.3667], ["O", 0.9383, 0.6381, 0.5985], ["O", 0.7177, 0.0103, 0.8662], ["O", 0.6825, 0.2736, 0.3284], ["O", 0.5879, 0.6498, 0.1931], ["O", 0.2706, 0.5545, 0.9137], ["O", 0.0101, 0.7358, 0.048], ["O", 0.64, 0.8882, 0.4254], ["O", 0.2474, 0.7727, 0.9364], ["Ta", 0.9348, 0.5041, 0.1118], ["O", 0.1456, 0.953, 0.9934], ["Ta", 0.479, 0.4582, 0.6019], ["O", 0.8606, 0.8494, 0.5096], ["Ta", 0.7853, 0.8573, 0.8594], ["Ta", 0.94, 0.7766, 0.21], ["O", 0.2049, 0.1695, 0.7407], ["O", 0.2999, 0.3198, 0.0619], ["O", 0.232, 0.1143, 0.3233], ["O", 0.7881, 0.5799, 0.0835], ["O", 0.1012, 0.4889, 0.7513], ["O", 0.3317, 0.0699, 0.0805], ["O", 0.8434, 0.4544, 0.4178], ["Ta", 0.3936, 0.2037, 0.7674], ["Ta", 0.6187, 0.7499, 0.3294], ["O", 0.387, 0.0434, 0.8462], ["O", 0.3963, 0.9737, 0.3098], ["O", 0.4386, 0.2099, 0.2296], ["Ta", 0.2095, 0.4102, 0.9639], ["O", 0.1783, 0.6994, 0.4752], ["O", 0.7875, 0.7678, 0.2602], ["O", 0.8449, 0.1308, 0.0136], ["O", 0.4284, 0.8402, 0.8485], ["Ta", 0.9632, 0.5902, 0.7772], ["Ta", 0.1762, 0.2563, 0.4271], ["Ta", 0.6732, 0.1554, 0.9495], ["O", 0.7397, 0.8149, 0.7112], ["O", 0.8778, 0.1507, 0.264], ["Ta", 0.4851, 0.9858, 0.1675], ["O", 0.8935, 0.3762, 0.1993], ["O", 0.5926, 0.0877, 0.076], ["Ta", 0.1303, 0.3283, 0.7241], ["O", 0.3347, 0.906, 0.5324], ["O", 0.5333, 0.2008, 0.8605], ["O", 0.8617, 0.6966, 0.8525], ["O", 0.3938, 0.084, 0.6356], ["O", 0.3064, 0.3391, 0.8172], ["Ta", 0.3566, 0.0592, 0.4492], ["Ta", 0.6403, 0.6441, 0.0325], ["O", 0.8353, 0.4877, 0.7113], ["O", 0.9204, 0.4835, 0.9199], ["O", 0.4689, 0.3037, 0.6565], ["O", 0.0964, 0.3148, 0.8966], ["O", 0.3698, 0.5657, 0.5325], ["Ta", 0.2624, 0.1979, 0.1727], ["O", 0.2197, 0.3264, 0.2851], ["Ta", 0.3117, 0.9374, 0.9567], ["O", 0.5015, 0.4011, 0.4398], ["O", 0.6499, 0.5331, 0.9066], ["O", 0.9694, 0.6094, 0.2288], ["O", 0.0126, 0.2656, 0.4061], ["O", 0.693, 0.792, 0.9864], ["O", 0.7613, 0.251, 0.7844], ["O", 0.2158, 0.9353, 0.7726], ["O", 0.0806, 0.7118, 0.789], ["O", 0.182, 0.0996, 0.5249], ["O", 0.7066, 0.3099, 0.9935], ["Ta", 0.125, 0.0276, 0.6676], ["Ta", 0.8493, 0.3026, 0.3542], ["Sn", 0.7858, 0.5519, 0.5468], ["O", 0.4405, 0.5497, 0.7459], ["O", 0.6349, 0.4928, 0.6137], ["O", 0.5258, 0.106, 0.4349], ["O", 0.0989, 0.476, 0.071], ["O", 0.4558, 0.7377, 0.3913], ["O", 0.6912, 0.6628, 0.4526], ["O", 0.8101, 0.2511, 0.5184], ["Ta", 0.4016, 0.9213, 0.7003], ["Ta", 0.3344, 0.7202, 0.5093], ["O", 0.9443, 0.9067, 0.8733], ["Ta", 0.7159, 0.9042, 0.5669], ["O", 0.1939, 0.3496, 0.5657], ["O", 0.5522, 0.904, 0.6445], ["O", 0.4804, 0.6577, 0.9692], ["O", 0.3525, 0.7486, 0.677], ["O", 0.0845, 0.8936, 0.591], ["O", 0.5944, 0.8822, 0.2141], ["O", 0.7498, 0.0542, 0.6109]]}, "run_times": ["r²SCAN and HSE06 on the channel's crystal in our DFT code (8 atoms): 8 s on 16 vCPUs (Intel Xeon).", "melt, quench and vibrations of the glass with PET-MAD, 6 runs (100 atoms): 911 to 2,819 s each on 4 vCPUs (AMD EPYC, Intel Xeon).", "r²SCAN relaxation of the glass in our DFT code, 6 runs (100 atoms): 251 to 577 s each on 16 vCPUs (Intel Xeon).", "levels of the glass in our DFT code, once with HSE06 and twice with dielectric-dependent PBE0, 6 runs (100 atoms): 369 to 763 s each on 16 vCPUs (Intel Xeon).", "melt and quench of the insulator on the channel with PET-MAD, 10 runs (273 atoms): 1,019 to 1,316 s each on 16 vCPUs (AMD EPYC).", "r²SCAN relaxation of the stack in our DFT code, 10 runs (369 atoms): 295 to 936 s each on 16 vCPUs (Intel Xeon)."]}